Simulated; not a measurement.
{"formula": "Ti2VAl2", "space_group": "Amm2", "property": "Bader charges", "method": {"name": "r²SCAN, with Bader's analysis of the density", "program": "our DFT code", "known_error": "In our tests on over 100 crystals, our DFT code's and VASP's mean charges of an element differed by 0.01 e in the median, and by about 0.3 e at most, in perchlorates, where our DFT code's match a calculation with all the electrons."}, "notes": ["Sites are numbered by element in the order of the structure's list, and are given only where an element's atoms differ by 0.05 e or more.", "A Bader charge is not an oxidation state: in a salt it's usually smaller, and in an alloy it also counts how the atoms share the space.", "Our own script averages the atoms' charges, and gives any maximum of the density on a bond between two like atoms of a non-metal or metalloid to those atoms.", "Electrons between the atoms, as in an electride, count as an atom's unless the density has a maximum there.", "The remaining notes are on the crystal's structure and ground state.", "r²SCAN can give a metal moments that are too large, or that the real one lacks, and can choose the wrong order."], "structure": {"cell": {"a": 2.68, "b": 4.346, "c": 13.415}, "sites": [["Ti", "2a", 0, 0, 0], ["Ti", "2a", 0, 0, 0.2004], ["V", "2a", 0, 0, 0.3956], ["Al", "2b", 0.5, 0, 0.5903], ["Al", "2b", 0.5, 0, 0.8095]], "relaxed_in": "r²SCAN", "starting_structure": "a calculated one from the Alexandria database"}, "values": {"mean_charges_e": {"Ti": 0.69, "V": -0.1, "Al": -0.64}, "charges_of_unlike_sites_e": {"Ti1": 0.65, "Ti2": 0.73, "Al1": -0.73, "Al2": -0.55}, "mean_basin_volumes_Å3": {"Ti": 12.9, "V": 15.4, "Al": 18.4}}, "ground_state": {"method": "r²SCAN", "program": "our DFT code", "energy_above_hull_meV_per_atom": 84, "magnetic_order": "antiferromagnetic"}, "run_times": {"this_property": ["Our DFT code, r²SCAN single point with Bader charges (10 atoms, 576 k-points, spin-polarised): 33 s on 16 vCPUs (AMD EPYC)."]}}